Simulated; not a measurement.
{"formula": "Ba2Ni(PO4)2", "space_group": "P2_1/c", "property": "refractive index and optical absorption", "method": {"name": "r²SCAN+U by independent particles, moved to HSE06's gap, without excitons, local fields, phonons or spin–orbit coupling", "program": "dft", "known_error": "We have no test on magnets, and in our tests on 54 other crystals with direct gaps over 1.2 eV, it missed the refractive index measured below the gap by 3% on average."}, "notes": ["In a magnet one shift for all transitions is crude, and those within an ion's own shell, which colour many such crystals, are missing.", "The onsets share the error of HSE06's gap. In our tests on 44 magnetic insulators of 3d metals, HSE06 missed the measured gap, mostly an edge of absorption, by 0.7 eV on average, and was usually too wide.", "The remaining notes are on the crystal's structure and ground state.", "In our tests on oxides of divalent Mn or Ni, the gap in r²SCAN with a U was mostly too narrow, by up to 1.8 eV.", "r²SCAN+U can choose the wrong magnetic order, or give one to a crystal that really has none."], "values": {"refractive_index_at_long_wavelengths": 1.68, "electronic_permittivity": 2.84, "refractive_index_at_589_nm": 1.7, "refractive_index_at_589_nm_by_polarisation": {"along b": 1.69, "at 52° from a": 1.7, "at 35° from c": 1.71}, "birefringence_at_long_wavelengths": 0.01, "birefringence_at_589_nm": 0.011, "abbe_number": 64, "onset_of_direct_absorption_at_1_per_μm_eV": 5.61, "onset_above_band_gap_eV": 0.01, "onset_of_direct_absorption_at_10_per_μm_eV": 6.9, "direct_absorption_at_589_nm_per_μm": 0, "efficiency_of_an_ideal_solar_cell_0.5_μm_thick_by_direct_absorption_percent": 0.0}, "structure": {"cell": {"a": 5.325, "b": 8.826, "c": 16.908, "beta": 107.63}, "sites": [["Ba", "4e", 0.029, 0.1536, 0.2699], ["Ba", "4e", 0.1786, 0.7044, 0.981], ["Ni", "4e", 0.4081, 0.0105, 0.1335], ["P", "4e", 0.1902, 0.0851, 0.9214], ["P", "4e", 0.4185, 0.113, 0.6665], ["O", "4e", 0.0946, 0.6349, 0.6265], ["O", "4e", 0.2269, 0.0848, 0.0141], ["O", "4e", 0.2433, 0.0291, 0.5892], ["O", "4e", 0.2407, 0.5711, 0.3873], ["O", "4e", 0.2921, 0.6141, 0.8335], ["O", "4e", 0.3095, 0.2233, 0.1666], ["O", "4e", 0.3874, 0.1939, 0.8999], ["O", "4e", 0.3918, 0.0315, 0.7447]], "relaxed_in": "r²SCAN+U (U = 2.4 eV on Ni)", "starting_structure": "a measured one from the Crystallography Open Database"}, "ground_state": {"method": "r²SCAN+U", "program": "dft", "energy_above_hull_meV_per_atom": 19, "magnetic_order": "antiferromagnetic"}, "notes_on_the_results": {"notes": ["Every transition is moved up by 1.31 eV, which makes the least direct gap 5.60 eV, as in HSE06. That is also its band gap, to within 0.02 eV.", "The transition across r²SCAN+U's least direct gap is forbidden or nearly so: its Kane energy 2|p|²/m is under 0.01 eV. The first transition at that point whose mean Kane energy is 1 eV or more lies 2.31 eV higher.", "The polarisations' onsets lie close together: their spread, from where one reaches 1 per μm to where all do, is 0.02 eV.", "Up to 13 eV, the mean ε₂, smoothed, has peaks of 0.44 at 6.9 eV and 3.1 at 10.9 eV."]}, "run_times": {"this_property": ["HSE06 single point with band energies (104 atoms, 4 k-points, bands at 3 k-points, spin-polarised): 5.0 min on 32 vCPUs (AMD EPYC).", "r²SCAN+U single point with independent-particle optics (104 atoms, 32 k-points, 437 empty bands, spin-polarised): 3.5 h on 32 vCPUs (Intel Xeon).", "r²SCAN+U single point with independent-particle optics (104 atoms, 32 k-points, 1 k-point for the optics, 300 empty bands, spin-polarised): 11 min on 16 vCPUs (AMD EPYC).", "Together these used 116 vCPU-hours."]}}